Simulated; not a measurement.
{"reaction": "[RuOF₃(OH)(H₂O)] + 2 e⁻ ⇌ [RuF₃(OH)₃]²⁻", "what": "Reduction of Ru(VI) with 3 × fluoride, at a net charge of 0, to Ru(IV), with no proton", "ligand": {"name": "fluoride", "as_a_neutral_molecule": "HF", "SMILES_without_its_movable_protons,_and_with_its_donors_numbered": "[F-:1]"}, "about": "An equilibrium in water at 25 °C and infinite dilution, of the sort that decides what wet etches, cleans and polishes dissolve and keep in solution. A complex here has one central atom, and is given in its lowest form found, with whatever number of bound waters that has. Ions and ligands are crossed to fill series, so many of these species would really precipitate, polymerise or react further, or form too slowly to be seen, and none of that is considered.", "series": ["Reduction of M(VI) with 3 × fluoride, at a net charge of 0, to M(IV), with no proton", "Reduction of Ru(VI) with 3 × L, at a net charge of 0, to Ru(IV), with no proton", "Reduction of Ru(VI) with n × fluoride, at a net charge of 0, to Ru(IV), with no proton", "Reduction of Ru(VI) with 3 × fluoride, at a net charge of q, to Ru(IV), with no proton"], "method": {"solvent": "There are two models of the water, both inside a continuum. The fuller one gives each solute 12 explicit outer waters, beyond any that are bound to its centre. The other has no outer waters. The continuum has no hydrogen bonds, and hydrates small or highly charged ions too weakly, so without outer waters a reaction that neutralises charge is often too favourable by many powers of ten.", "structures": "The learned potential OrbMol-v2, with a cheap continuum and corrections from DFT, searched the number of bound waters, the donors, the protons' places, the shape and the conformation. The lowest forms were then relaxed in B3LYP-D4 by PySCF, in C-PCM water with SMD's radii, with def2-SVP on H to F, def2-TZVP on heavier atoms (less the main groups' f functions), and diffuse functions on N, chalcogens and halogens. They were ranked by their free energy in ωB97M-V, the main method, less 8 kJ/mol for each bound water, which is our estimate of its gain from outer waters. The lowest was given outer waters, as were any close second and any likely form with one or two more bound waters, which may last only among outer ones. The lowest of those was then taken, by that method and the potential's vibrations, or by DFT's own where those were in doubt. It's used in every method. The model with no outer waters uses the form from which that cluster was begun, which needn't be its own lowest. Except under its clusters, a species is described below as it is with no outer waters.", "outer_waters": "The learned potential searched about 250 arrangements of the outer waters on that form, and B3LYP-D4 relaxed the whole of the likeliest cluster in which the solute keeps its protons and ligands. Its vibrations are from one-sided differences of DFT's forces, less the potential's estimate of their anharmonic error. A solute X has the chemical potential of X(H₂O)₁₂, less that of (H₂O)₁₂ at a twelfth of the liquid's concentration. One minimum so stands for the liquid's many arrangements. Bound waters may come off as it relaxes, which leaves more than 12 outer ones, and those further ones are subtracted at water's own chemical potential. The solute's conformation isn't searched again among the waters, so it may keep an inner hydrogen bond that they would really open. A free ligand, or an ion with only water's ligands, usually has the mean of two or three independent searches. Any CCSD(T) value with outer waters is ωB97M-V's, plus what CCSD(T) changes in the reaction without them, in which each proton is for this counted as H₃O⁺ less H₂O. There is none if a species has another form among the waters.", "free_energies": "All methods share the terms for nuclear motion: a rigid rotor with B3LYP-D4's unscaled harmonic vibrations, from differences of its forces, with Grimme's free-rotor entropy for modes under about 100 cm⁻¹. Small imaginary wavenumbers, which waters' nearly free turns often give, count as real. The terms include the spin's multiplicity and the symmetry number, which for a complex and its clusters is that of its donors on the nearest ideal polyhedron, halved if it's chiral and its ligand isn't. A linear complex has the whole molecule's, if that is larger. Other forms, conformers and orbital degeneracy aren't counted. Solutes are at 1 mol/L, and water is the pure liquid.", "stand_ins": "So it searched again, with a closed-shell element standing in for the centre, for the outer waters of [RuOF₃(OH)(H₂O)], and for the forms and outer waters of [RuF₃(OH)₃]²⁻. DFT relaxed both results with the real element, and the second was taken if it was clearly lower or a new form.", "energies": "Final energies are single points by PySCF, in the def2-TZVPD basis with density fitting, in SMD's continuum of water at 25 °C, with SMD18's radii for Br and I and at least 2 Å for each metal. Elements past Kr have def2's scalar-relativistic core potentials, and there is no other relativity, no spin–orbit coupling and no counterpoise correction. The second continuum is C-PCM, with 1.2 times the van der Waals radii (1.32 Å for H, and at least 2.4 Å for metals) and no surface tensions. The values in a vacuum are on the same structures. There most ions with two or more negative charges don't bind their last electrons, which only the basis holds in. Open shells are unrestricted. Several fillings of the centre's open shell were tried where its levels lie close.", "water": "With outer waters, a water molecule's chemical potential is the step from (H₂O)₁₂ to (H₂O)₁₃, by the means of about 16 searches of each. Without them, it's that of one molecule in the continuum, at 55.34 mol/L.", "protons": "With outer waters, the proton's chemical potential is calculated, as the step from (H₂O)₁₂ to H⁺(H₂O)₁₂. Without them it isn't calculated: its hydration free energy is −1112.5 kJ/mol, which Tissandier and colleagues derived from measurements (as given by Kelly, Cramer and Truhlar, J. Phys. Chem. B 111, 408).", "electrons": "The electron is at the standard hydrogen electrode, with H₂ gas at 1 bar calculated in the same method.", "properties": "Charges, spins and Wiberg's bond orders are of ωB97M-V's orbitals in SMD, in intrinsic atomic orbitals that are built on the free atoms' Hartree–Fock orbitals. The frontier levels are that calculation's too, where the lowest empty one is often a diffuse state, and the dipole is about the centre of mass.", "tests": "Of 464 species that were searched again with twice the starts, 13 came out over 14 kJ/mol lower with outer waters, which is 2.5 powers of ten in a constant, and 13 as much higher. The largest fall was 25 kJ/mol. Of 925 searches of outer waters on ions that had several, 1 ended over 25 kJ/mol above their middle one, or the lower of two. Such a stray is left out, but wouldn't be noticed in a complex with a ligand, which nearly always has only one. In 189 reactions with no outer waters, ωB97M-V/def2-QZVPPD was 2.9 kJ/mol from the main method on average (4.2% of their free energies' mean size). In 189 reactions with no outer waters, ωB97M-V by Psi4 was 0.9 kJ/mol from the main method on average (1.3% of their free energies' mean size).", "runs": "The runs below include those on rival forms, whose warnings needn't apply to the forms that are used."}, "doubts": ["Some of these results are doubtful; see the notes after them."], "results": [{"model": "with 12 outer waters", "equation": "[RuOF₃(OH)(H₂O)] + 2 e⁻ ⇌ [RuF₃(OH)₃]²⁻", "known_error": "Against 76 potentials that were measured, or follow from measured constants, ωB97M-V's values with 12 outer waters were 0.20 V off on average (34% of their mean size), with a mean error of +0.12. The other methods' average misses were: PBE0-D3(BJ) 0.19, r²SCAN-D4 0.31, CCSD(T) 0.08 (on 12). Between like-charged cases that differ only in the ion or the ligand, the 104 changes were off by 35% of their measured mean size, and 96% of the 83 of 0.2 V or more had the right sign. Within one oxidation state, the 46 changes were off by 14% of their measured mean size, and 100% of the 35 of 0.2 V or more had the right sign. The check of ωB97M-V, whose marks were 0.3 V, 50% and 85%, was passed. For the 2 with this case's charges, the mean error was −0.18. Too few have this ion or this ligand to give an error for those.", "scatter": "Independent searches of one solute's outer waters scatter by about 6 kJ/mol, which here is a standard deviation of about 0.04 in the value.", "standard potential against the hydrogen electrode, in V": {"ωB97M-V": 1.66, "PBE0-D3(BJ)": 1.53, "r²SCAN-D4": 1.15}, "agreement": "The 3 methods agree in sign, and span 0.51, or 31% of ωB97M-V's value. They share the structures and the model of the water, whose errors aren't in that spread."}, {"model": "with no outer waters", "equation": "[RuOF₃(OH)(H₂O)] + 2 e⁻ ⇌ [RuF₃(OH)₃]²⁻", "known_error": "Against 76 potentials that were measured, or follow from measured constants, ωB97M-V's values with no outer waters were 0.47 V off on average (83% of their mean size), with a mean error of +0.43. The other methods' average misses were: PBE0-D3(BJ) 0.36, r²SCAN-D4 0.27, LC-ωPBE-D3(BJ) 0.44, CCSD(T) 0.29 (on 12). Between like-charged cases that differ only in the ion or the ligand, the 104 changes were off by 29% of their measured mean size, and 99% of the 83 of 0.2 V or more had the right sign. Within one oxidation state, the 46 changes were off by 18% of their measured mean size, and 100% of the 35 of 0.2 V or more had the right sign. The check of ωB97M-V, whose marks were 0.3 V, 50% and 85%, was missed. For the 2 with this case's charges, the mean error was −0.12. Too few have this ion or this ligand to give an error for those.", "standard potential against the hydrogen electrode, in V": {"ωB97M-V": 1.59, "PBE0-D3(BJ)": 1.28, "r²SCAN-D4": 0.93, "LC-ωPBE-D3(BJ)": 1.48}, "agreement": "The 4 methods agree in sign, and span 0.66, or 42% of ωB97M-V's value. They share the structures and the model of the water, whose errors aren't in that spread.", "in_another_continuum": {"ωB97M-V in C-PCM": 1.54}}], "free_energy's_parts_kJ_per_mol, with H₂ as the reductant": {"ωB97M-V energy in a vacuum": 2793.2, "ωB97M-V SMD solvation": -828.7, "the protons' cited hydration": -2225.1, "B3LYP-D4 nuclear motion, with spin and symmetry": -46.3, "total with no outer waters": -306.8, "ωB97M-V change to the model with outer waters": -13.6, "total with 12 outer waters": -320.4}, "species": [{"species": "[RuOF₃(OH)(H₂O)]", "spin": "singlet", "spins_tried": ["triplet", "singlet"], "coordination_number": 6, "shape": "distorted octahedral", "opposite_each_other": ["F and F", "F and OH", "H₂O and O"], "bonds_to_the_centre": [{"donor": "F", "B3LYP-D4_lengths_Å": [1.892, 1.897, 1.92], "ωB97M-V_bond_orders": [0.54, 0.52, 0.48]}, {"donor": "O", "B3LYP-D4_lengths_Å": [1.614], "ωB97M-V_bond_orders": [1.92]}, {"donor": "OH", "B3LYP-D4_lengths_Å": [1.855], "ωB97M-V_bond_orders": [0.82]}, {"donor": "H₂O", "B3LYP-D4_lengths_Å": [2.308], "ωB97M-V_bond_orders": [0.17]}], "ωB97M-V_charges_e": {"Ru": 2.02, "F, on average": -0.56, "O": -0.21, "H₂O": 0.13, "OH": -0.26}, "most_positive_proton": {"on": "O", "ωB97M-V_charge_e": 0.436, "B3LYP-D4_bond_length_Å": 0.973}, "ωB97M-V_levels_eV": {"highest filled": -11.489, "lowest empty": -3.037}, "ωB97M-V_dipole_D": 5.43, "ωB97M-V_SMD_solvation_energy_kJ_per_mol": -74.2, "B3LYP-D4_zero_point_energy_kJ_per_mol": 130.0, "symmetry_number": 1, "searched": {"relaxations by the learned potential": 352, "constitutions ranked by DFT": 16, "forms that DFT began to relax": 18}, "other_forms": [{"form": "[RuOF₃(OH)]", "spin": "singlet", "shape": "trigonal bipyramidal", "donors": {"F": 3, "O": 1, "OH": 1}, "free_energy_above_it_with_no_outer_waters_kJ_per_mol": {"ωB97M-V": -4.3, "PBE0-D3(BJ)": -10.1, "r²SCAN-D4": 2.0, "LC-ωPBE-D3(BJ)": -10.1}}, {"form": "[RuOF₃(OH)(H₂O)]", "spin": "triplet", "shape": "octahedral", "donors": {"F": 3, "O": 1, "H₂O": 1, "OH": 1}, "free_energy_above_it_with_no_outer_waters_kJ_per_mol": {"ωB97M-V": 19.9, "PBE0-D3(BJ)": 0.9, "r²SCAN-D4": -8.6, "LC-ωPBE-D3(BJ)": 7.5}}], "B3LYP-D4_harmonic_wavenumbers_cm⁻¹": "150 153 162 189 223 241 262 269 302 324 332 538 556 580 587 603 679 711 1043 1066 1575 3647 3730 3808", "B3LYP-D4_atoms_Å": "Ru 0.000 0.000 0.000; F 0.575 -0.961 1.531; F -0.842 0.265 -1.674; F 1.471 -0.767 -0.967; O 0.577 1.473 0.319; O -0.632 -2.151 -0.547; O -1.717 -0.046 0.701; H -1.226 -2.579 0.093; H -1.700 -0.410 1.612; H 0.134 -2.744 -0.637", "forms_compared_with_outer_waters": {"about": "Each is from its own search, and as DFT left it. Their free energies are by ωB97M-V and the learned potential's vibrations, and are unsure by about 10 kJ/mol. ", "forms": [{"form": "[RuOF₃(OH)(H₂O)]", "spin": "singlet", "shape": "octahedral", "donors": {"F": 3, "O": 1, "H₂O": 1, "OH": 1}, "free_energy_kJ_per_mol": 0}, {"form": "[RuOF₃(OH)]", "spin": "singlet", "shape": "trigonal bipyramidal", "donors": {"F": 3, "O": 1, "OH": 1}, "free_energy_kJ_per_mol": 28}]}, "its_clusters_with_outer_waters": [{"hydrogen_bonds_given_to_the_outer_waters": 3, "hydrogen_bonds_taken_from_them": 2, "ωB97M-V_charge_on_them_e": 0.24, "B3LYP-D4_bonds_to_the_centre_Å": {"F": [1.903, 1.932, 1.956], "O": [1.626], "OH": [1.836], "H₂O": [2.148]}, "ωB97M-V_chemical_potential_less_that_with_no_outer_waters_kJ_per_mol": -2.7}], "the_first_cluster's_B3LYP-D4_atoms_Å": "Ru 0.000 0.000 0.000; F -0.084 -0.733 1.785; F -0.325 0.373 -1.838; F 1.168 -1.471 -0.548; O 1.219 1.038 0.283; O -1.331 -1.639 -0.396; O -1.574 0.889 0.317; H -2.240 -1.646 0.049; H -1.917 0.828 1.279; H -0.955 -2.563 -0.285; O -2.005 -2.305 3.016; H -1.274 -1.768 2.656; H -1.763 -3.255 2.856; O -5.095 0.266 1.742; H -5.817 -0.029 2.316; H -4.697 -0.560 1.370; O -3.614 -1.839 0.848; H -4.033 -2.672 0.518; H -3.162 -2.074 1.696; O -2.645 0.990 2.686; H -2.353 0.292 3.292; H -3.587 0.767 2.473; O -5.587 -3.871 4.004; H -5.095 -3.033 4.201; H -6.417 -3.584 3.594; O -4.246 -5.475 2.286; H -4.548 -6.385 2.429; H -4.741 -4.914 2.943; O -2.174 -2.179 -3.063; H -1.856 -1.815 -2.210; H -2.949 -1.642 -3.289; O -0.697 -4.201 -0.180; H 0.165 -4.514 -0.492; H -1.364 -4.494 -0.864; O -2.657 -4.698 -1.950; H -2.576 -3.841 -2.430; H -3.417 -4.569 -1.337; O -4.638 -4.209 -0.069; H -4.562 -4.763 0.751; H -5.573 -4.234 -0.321; O -1.525 -4.886 2.392; H -2.464 -5.174 2.329; H -1.231 -4.738 1.465; O -4.132 -1.612 4.558; H -3.315 -1.801 4.036; H -4.531 -0.848 4.114"}, {"species": "[RuF₃(OH)₃]²⁻", "spin": "triplet", "spins_tried": ["triplet", "singlet"], "ωB97M-V_⟨S²⟩": 2.009, "coordination_number": 6, "shape": "octahedral", "opposite_each_other": ["F and OH", "F and OH", "F and OH"], "bonds_to_the_centre": [{"donor": "F", "B3LYP-D4_lengths_Å": [1.97, 2.02, 2.03], "ωB97M-V_bond_orders": [0.43, 0.35, 0.35]}, {"donor": "OH", "B3LYP-D4_lengths_Å": [1.938, 1.951, 1.964], "ωB97M-V_bond_orders": [0.66, 0.66, 0.61]}], "ωB97M-V_charges_e": {"Ru": 1.77, "F, on average": -0.72, "OH, on average": -0.54}, "ωB97M-V_spin_on_the_centre": 1.67, "most_positive_proton": {"on": "O", "ωB97M-V_charge_e": 0.384, "B3LYP-D4_bond_length_Å": 0.971}, "ωB97M-V_levels_eV": {"highest filled": -8.683, "lowest empty": -0.208}, "ωB97M-V_dipole_D": 4.76, "ωB97M-V_SMD_solvation_energy_kJ_per_mol": -902.9, "B3LYP-D4_zero_point_energy_kJ_per_mol": 117.9, "symmetry_number": 3, "searched": {"relaxations by the learned potential": 704, "constitutions ranked by DFT": 18, "forms that DFT began to relax": 37}, "other_forms": [{"form": "[RuF₃(OH)₃]²⁻", "spin": "singlet", "shape": "octahedral", "donors": {"F": 3, "OH": 3}, "free_energy_above_it_with_no_outer_waters_kJ_per_mol": {"ωB97M-V": 61.7, "PBE0-D3(BJ)": 73.6, "r²SCAN-D4": 74.3, "LC-ωPBE-D3(BJ)": 78.6}}], "B3LYP-D4_harmonic_wavenumbers_cm⁻¹": "161 173 190 190 218 222 236 248 255 270 277 350 421 436 461 525 552 589 849 906 927 3745 3753 3758", "B3LYP-D4_atoms_Å": "Ru 0.000 0.000 0.000; F -0.308 -0.547 1.868; F 1.653 0.997 0.597; F 1.068 -1.714 -0.213; O 0.447 0.509 -1.816; O -1.091 1.606 0.293; O -1.580 -0.957 -0.626; H 1.243 1.065 -1.787; H -0.508 2.307 0.626; H -2.348 -0.362 -0.594", "its_clusters_with_outer_waters": [{"hydrogen_bonds_given_to_the_outer_waters": 1, "hydrogen_bonds_taken_from_them": 8, "ωB97M-V_charge_on_them_e": -0.5, "B3LYP-D4_bonds_to_the_centre_Å": {"F": [1.972, 2.018, 2.029], "OH": [1.92, 1.955, 1.959]}, "ωB97M-V_chemical_potential_less_that_with_no_outer_waters_kJ_per_mol": -30.5}], "the_first_cluster's_B3LYP-D4_atoms_Å": "Ru 0.000 0.000 0.000; F -0.625 -0.501 1.802; F 1.876 -0.052 0.770; F 0.106 -1.969 -0.431; O 0.749 0.379 -1.726; O -0.160 1.910 0.403; O -1.847 0.006 -0.640; H 1.325 1.189 -1.725; H 0.657 2.241 0.809; H -2.250 0.873 -0.474; O -3.749 2.945 -1.076; H -2.843 3.067 -1.464; H -4.230 3.758 -1.287; O 4.670 -0.861 -2.519; H 5.142 -0.363 -3.203; H 3.765 -1.026 -2.897; O -2.529 2.839 1.450; H -1.646 2.542 1.120; H -3.065 2.920 0.629; O -2.698 -0.780 -3.017; H -3.666 -0.777 -3.036; H -2.439 -0.498 -2.091; O -3.047 0.398 2.683; H -2.208 -0.023 2.400; H -2.977 1.296 2.282; O 4.086 0.849 -0.399; H 3.296 0.457 0.045; H 4.322 0.214 -1.116; O 0.932 -0.214 -5.619; H 1.461 0.467 -6.061; H 0.284 0.288 -5.063; O -0.762 1.037 -3.834; H -1.567 0.480 -3.748; H -0.209 0.743 -3.061; O 2.130 -1.333 -3.330; H 1.818 -0.996 -4.199; H 1.623 -0.785 -2.680; O -1.162 3.156 -1.897; H -0.740 2.734 -1.111; H -1.050 2.504 -2.620; O -1.022 -3.029 -2.630; H -0.595 -2.659 -1.824; H -1.677 -2.344 -2.875; O 2.441 2.528 -1.756; H 2.771 2.672 -2.655; H 3.154 2.012 -1.296"}], "notes_on_the_results": {"doubts": ["[RuOF₃(OH)(H₂O)]: In a cluster with outer waters: Its closed shell is unstable: letting the spins polarise lowers PBE0's energy by 0.02 eV in a small basis, but the energies are the closed shell's."]}, "run_times": ["a search by a learned potential (OrbMol-v2, with a cheap continuum), with single points and forces by B3LYP-D4 in C-PCM water in PySCF, 4 runs (10 to 13 atoms): 106 to 758 s each on 8 vCPUs (AMD EPYC, Intel Xeon).", "relaxation of the likeliest forms by B3LYP-D4 in C-PCM water, in PySCF, 3 runs (10 to 13 atoms): 507 to 757 s each on 8 vCPUs (AMD EPYC).", "relaxation of the likeliest forms by B3LYP-D4 in C-PCM water, in PySCF, 4 runs (3 to 10 atoms): 17 to 446 s each on 4 vCPUs (AMD EPYC, Intel Xeon).", "a search by a learned potential (OrbMol-v2, with a cheap continuum), with single points by B3LYP-D4 in C-PCM water in PySCF (3 atoms): 18 s on 8 vCPUs (AMD EPYC).", "vibrations by B3LYP-D4 in C-PCM water, in PySCF, 5 runs (2 to 10 atoms): 5 to 179 s each on 4 vCPUs (AMD EPYC).", "def2-TZVPD single points in PySCF, in four functionals in SMD water, and in ωB97M-V also in C-PCM and a vacuum, 15 runs (2 to 10 atoms): 5 to 435 s each on 4 vCPUs (AMD EPYC, Intel Xeon).", "vibrations by B3LYP-D4 in C-PCM water, in PySCF, 2 runs (10 atoms): 112 to 159 s each on 16 vCPUs (AMD EPYC).", "a search of outer waters by a learned potential (OrbMol-v2, with a cheap continuum), 4 runs (43 to 46 atoms): 711 to 783 s each on 32 vCPUs (AMD EPYC).", "relaxation with outer waters by B3LYP-D4 in C-PCM water, in PySCF, 8 runs (43 to 46 atoms): 526 to 2,393 s each on 16 vCPUs (AMD EPYC, Intel Xeon).", "a search of outer waters by a learned potential (OrbMol-v2, with a cheap continuum), with a closed-shell stand-in for the centre, 4 runs (43 to 46 atoms): 673 to 1,000 s each on 32 vCPUs (AMD EPYC, Intel Xeon).", "def2-TZVPD single points in PySCF, in three functionals in SMD water, 3 runs (43 to 46 atoms): 985 to 1,213 s each on 16 vCPUs (AMD EPYC).", "vibrations with outer waters by B3LYP-D4 in C-PCM water, in PySCF, 4 runs (46 atoms): 1,205 to 2,274 s each on 32 vCPUs (AMD EPYC).", "a search by a learned potential (OrbMol-v2, with a cheap continuum and a closed-shell stand-in for the centre), with single points and forces by B3LYP-D4 in C-PCM water in PySCF, 2 runs (10 atoms): 120 to 159 s each on 8 vCPUs (AMD EPYC, Intel Xeon).", "relaxation by B3LYP-D4 in C-PCM water, in PySCF (2 atoms): 17 s on 4 vCPUs (AMD EPYC)."]}